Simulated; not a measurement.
{"molecule": "TaCl4(dmae)", "what": "The cross section and rate for the ionisation of tetrachloro(2-dimethylaminoethoxo)tantalum by electrons, with its polarisability, in the gas", "formula": "C4H10Cl4NOTa", "ligands": {"dmae": "2-dimethylaminoethoxo"}, "about": "Each species is calculated as one molecule in vacuum, in its lowest form found. Molecules are chosen to fill series, and some have never been made.", "series": ["The ions of TaCl4X, in the gas"], "method": {"structure": "The lowest form found of the neutral, a singlet, from starts that the learned potential OrbMol-v2 proposed. It was relaxed in ωB97X-D3(BJ), in PySCF.", "cross_section": "The binary-encounter-Bethe (BEB) model of Kim and Rudd (Phys. Rev. A 50, 3954), a formula with no fitted constant, on the binding and kinetic energies of Hartree–Fock orbitals from PySCF 2.15.1. Those are in def2-TZVP. The level with the largest share (92%) of the orbital that ωB97X-D3(BJ)'s ion lacks is moved to ωB97M-V's vertical ionisation energy, as is any that lies above that, and the others keep Hartree–Fock's energies, which are often too deep. The rates depend strongly on those levels, so they're rougher than the peak. It's the total over all the ions that a collision gives, but leaves out excitation followed by autoionisation. Orbitals of like energies are listed together. Atoms beyond Ne have that basis uncontracted, and SBKJC core potentials, after Huo and Kim (Chem. Phys. Lett. 319, 576). Ionisation from those cores is left out.", "on_G₀W₀'s_levels": "The same sum, on ωB97X-D3(BJ)'s orbitals in that basis, with their binding energies from PySCF's G₀W₀ (density-fitted, by analytic continuation), and with no level moved. Each estimates a band of the photoelectron spectrum, without spin–orbit coupling, though beyond about 20 eV a real band often breaks up into satellites. Levels that DFT puts deeper than 40 eV only keep DFT's energies, and are marked so. A level's make-up is Löwdin's, in the free atoms' orbitals.", "dipole_and_polarisability": "ωB97M-V without its VV10 term, in PySCF, with all electrons in x2c-TZVPPall and diffuse functions. The polarisability is the electronic part alone, from the dipole in small static fields."}, "checks_against_measurements": ["On 1 measured peak cross section of a transition metal's compound, BEB on Hartree–Fock's levels is off by 0.30 Å² (2.0%), but that is too few to judge. BEB on G₀W₀'s levels is off by 9.7%.", "The rates, and the cross sections away from the peak, aren't checked.", "On 23 measured first photoelectron bands of transition metals' compounds (mostly closed shells), G₀W₀ is off by a mean of 0.25 eV (2.6%) and at most 0.7 eV, which passes the limit of 5% that was set beforehand. Their deeper levels aren't checked.", "On 16 measured polarisabilities (of hydrides, halides, three metallocenes and OsO4), ωB97M-V is off by a mean of 0.31 Å³ (3.6%), which passes the limit of 6% that was set beforehand, as do its trends. It had no case like this one, so this counts as unchecked."], "vertical_ionisation_energy_eV": {"ωB97M-V": 10.32, "PBE0-D3(BJ)": 9.81, "r²SCAN-D4": 9.47, "B2GP-PLYP-D3(BJ)": 10.18}, "Hartree–Fock_orbitals_[binding_eV,kinetic_eV,electrons]": [[11.4, 27.1, 2, "moved to the ionisation energy"], [11.7, 25.9, 2], [12.1, 28.3, 6], [12.2, 31.4, 2], [12.7, 35.5, 2], [13.2, 32.8, 2], [13.5, 29.6, 2], [13.9, 25.1, 2], [14.0, 30.9, 4], [14.2, 28.4, 2], [14.8, 27.9, 2], [15.1, 36.2, 4], [15.3, 25.7, 2], [15.4, 32.8, 2], [16.1, 28.1, 2], [17.2, 38.4, 4], [18.0, 34.8, 2], [18.7, 40.4, 2], [19.5, 30.7, 4], [23.0, 39.7, 2], [25.0, 41.0, 2], [27.0, 36.5, 2], [28.3, 39.8, 2], [28.9, 16.5, 6], [29.6, 15.1, 2], [35.0, 48.5, 2], [37.4, 68.5, 2], [53.0, 46.7, 6], [92.1, 36.3, 2], [307.4, 436.0, 8], [425.7, 602.0, 2], [560.3, 794.4, 2]], "BEB_cross_section_Å²": {"12 eV": 0.263, "15 eV": 2.65, "20 eV": 8.89, "30 eV": 18.2, "50 eV": 26.4, "70 eV": 28.4, "100 eV": 27.9, "200 eV": 22.3, "500 eV": 13.1, "1000 eV": 7.98}, "its_peak": {"eV": 77, "Å²": 28.5}, "BEB_rate_coefficient_for_Maxwellian_electrons_m³_per_s": {"kT = 2 eV": {"value": 3.8e-16, "with_the_methods'_highest_and_lowest_ionisation_energies": [3.8e-16, 4.6e-16]}, "kT = 3 eV": {"value": 3.9e-15, "with_the_methods'_highest_and_lowest_ionisation_energies": [3.9e-15, 4.3e-15]}, "kT = 5 eV": {"value": 3.1e-14, "with_the_methods'_highest_and_lowest_ionisation_energies": [3.1e-14, 3.2e-14]}, "kT = 10 eV": {"value": 1.8e-13, "with_the_methods'_highest_and_lowest_ionisation_energies": [1.8e-13, 1.8e-13]}}, "on_G₀W₀'s_levels": {"G₀W₀_levels_[binding_eV,kinetic_eV,electrons,make-up]": [[10.4, 28.8, 2, "92% Cl 3p"], [10.7, 26.6, 2, "95% Cl 3p"], [11.0, 24.8, 2, "97% Cl 3p"], [11.0, 35.3, 4, "64% Cl 3p"], [11.1, 28.5, 2, "87% Cl 3p"], [11.4, 37.2, 2, "56% Cl 3p"], [11.9, 35.1, 2, "47% Cl 3p"], [12.2, 30.1, 2, "73% Cl 3p"], [12.7, 24.9, 2, "65% Cl 3p"], [12.7, 30.4, 4, "60% Cl 3p"], [13.0, 27.7, 2, "45% Cl 3p"], [13.4, 28.5, 2, "64% Cl 3p"], [13.9, 28.4, 2, "51% Cl 3p"], [13.9, 35.8, 4, "40% C 2p, 23% H 1s"], [14.0, 30.9, 2, "33% C 2p, 26% Cl 3p"], [15.0, 28.5, 2, "56% C 2p, 33% H 1s"], [15.7, 38.0, 4, "43% C 2p, 21% H 1s"], [16.4, 35.5, 2, "45% C 2p, 20% H 1s"], [17.0, 41.0, 2, "39% C 2p, 24% O 2p"], [17.7, 30.5, 4, "49% C 2p"], [20.5, 40.9, 2, "29% H 1s, 24% C 2p"], [22.1, 42.3, 2, "33% C 2s, 27% H 1s"], [23.8, 37.4, 2, "45% C 2s, 28% H 1s"], [24.1, 16.7, 4, "88% Cl 3s"], [24.1, 18.6, 2, "76% Cl 3s"], [24.4, 39.2, 2, "37% C 2s, 20% Cl 3s"], [24.7, 15.4, 2, "81% Cl 3s"], [29.8, 50.6, 2, "40% N 2s, 22% C 2s"], [31.4, 67.1, 2, "55% O 2s"], [47.6, 46.6, 6, "97% Ta 5p", "DFT's"], [82.1, 36.7, 2, "98% Ta 5s", "DFT's"], [281.3, 435.5, 8, "99% C 1s", "DFT's"], [394.4, 601.5, 2, "100% N 1s", "DFT's"], [524.0, 793.8, 2, "100% O 1s", "DFT's"]], "BEB_cross_section_Å²": {"12 eV": 0.857, "15 eV": 4.73, "20 eV": 12.4, "30 eV": 23.1, "50 eV": 31.7, "70 eV": 33.5, "100 eV": 32.4, "200 eV": 25.5, "500 eV": 14.9, "1000 eV": 8.98}, "its_peak": {"eV": 72, "Å²": 33.5}, "BEB_rate_coefficient_for_Maxwellian_electrons_m³_per_s": {"kT = 2 eV": 6.7e-16, "kT = 3 eV": 6.2e-15, "kT = 5 eV": 4.3e-14, "kT = 10 eV": 2.3e-13}, "agreement": "Its first level, at 10.40 eV, is 1% above ωB97M-V's vertical ionisation energy. Its peak is 18% above that on Hartree–Fock's levels, and its rate at kT = 3 eV is 56% above theirs."}, "in_ωB97M-V": {"dipole_moment_D": 6.81, "mean_polarisability_Å³": 23.8}, "atoms_in_ωB97X-D3(BJ)_Å": "Ta 0.000 0.000 0.000; Cl 1.528 -1.520 0.950; Cl -1.668 1.332 -0.990; Cl -1.637 -0.742 1.500; Cl 0.952 1.767 1.087; O 0.937 0.023 -1.622; C 0.763 -0.768 -2.773; C 0.301 -2.130 -2.286; N -0.769 -1.940 -1.276; C -0.927 -3.195 -0.505; C -2.063 -1.673 -1.949; H 0.024 -0.279 -3.431; H 1.715 -0.846 -3.321; H -0.049 -2.775 -3.110; H 1.141 -2.629 -1.782; H -1.751 -3.079 0.209; H -1.153 -4.026 -1.194; H -0.007 -3.410 0.049; H -2.818 -1.432 -1.191; H -1.977 -0.820 -2.629; H -2.377 -2.567 -2.514", "run_times": ["ωB97X-D3(BJ) relaxations of a neutral species, with its vibrations, and its single points in four functionals and with spin–orbit coupling, and its ions at that structure, its Hartree–Fock orbitals and its dipole in small fields, in PySCF (21 atoms): 1,973 s on 16 vCPUs (AMD EPYC).", "ωB97X-D3(BJ) single points of a neutral and its cation, with the neutral's Hartree–Fock orbitals and G0W0 levels, in PySCF (21 atoms): 627 s on 16 vCPUs (AMD EPYC)."]}